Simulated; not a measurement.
{"formula": "Sr2InTeS5", "space_group": "Cmc2_1", "property": "electric field gradients and quadrupole couplings", "method": {"name": "r²SCAN+rVV10", "program": "dft", "known_error": "In our tests on 74 crystals, 83 quadrupole couplings of various elements lay typically 10% from the measured ones, and within 25% four times in five, though small ones can be far off."}, "notes": ["The gradients are for atoms at rest. Vzz is the tensor's principal value of largest size. A coupling is the size of eQVzz/h, for the isotope's tabulated quadrupole moment Q (Stone, IAEA, INDC(NDS)-0833, 2021). A site's number counts its element's sites in the structure's order.", "Spin–orbit coupling is left out, which can move the gradients at and beside In and Te. In our tests it moved some heavy elements' by next to nothing, and Bi's in Bi₂Se₃ by over half."], "values": {"sites": {"Sr1": {"Vzz_1e21_V_per_m2": 3.29, "asymmetry": 0.6, "isotope": "87Sr", "quadrupole_coupling_size_MHz": 24.3, "highest_NQR_line_MHz": 3.92}, "Sr2": {"Vzz_1e21_V_per_m2": 4.42, "asymmetry": 0.27, "isotope": "87Sr", "quadrupole_coupling_size_MHz": 32.6, "highest_NQR_line_MHz": 5.41}, "In": {"Vzz_1e21_V_per_m2": -2.68, "asymmetry": 0.15, "Vzz_axis": "towards a neighbouring S", "isotope": "115In", "quadrupole_coupling_size_MHz": 50.1, "highest_NQR_line_MHz": 8.33}, "Te": {"Vzz_1e21_V_per_m2": -61.9, "asymmetry": 0.15}, "S1": {"Vzz_1e21_V_per_m2": 8.87, "asymmetry": 0.45, "isotope": "33S", "quadrupole_coupling_size_MHz": 14.9, "highest_NQR_line_MHz": 7.69}, "S2": {"Vzz_1e21_V_per_m2": 17.9, "asymmetry": 0.71, "isotope": "33S", "quadrupole_coupling_size_MHz": 30.0, "highest_NQR_line_MHz": 16.2}, "S3": {"Vzz_1e21_V_per_m2": 8.32, "asymmetry": 0.05, "isotope": "33S", "quadrupole_coupling_size_MHz": 14.0, "highest_NQR_line_MHz": 6.99}, "S4": {"Vzz_1e21_V_per_m2": 16.5, "asymmetry": 0.06, "isotope": "33S", "quadrupole_coupling_size_MHz": 27.6, "highest_NQR_line_MHz": 13.8}, "S5": {"Vzz_1e21_V_per_m2": 8.49, "asymmetry": 0.21, "isotope": "33S", "quadrupole_coupling_size_MHz": 14.2, "highest_NQR_line_MHz": 7.17}}}, "structure": {"cell": {"a": 4.253, "b": 17.286, "c": 12.256}, "sites": [["Sr", "4a", 0, 0.1048, 0], ["Sr", "4a", 0, 0.1351, 0.3748], ["In", "4a", 0, 0.4385, 0.2505], ["Te", "4a", 0, 0.2206, 0.6518], ["S", "4a", 0, 0.0449, 0.6414], ["S", "4a", 0, 0.2813, 0.0424], ["S", "4a", 0, 0.3146, 0.3525], ["S", "4a", 0, 0.3593, 0.6847], ["S", "4a", 0, 0.4839, 0.9172]], "relaxed_in": "r²SCAN+rVV10", "starting_structure": "a calculated one from the Alexandria database"}, "ground_state": {"method": "r²SCAN+rVV10", "program": "dft", "energy_above_hull_meV_per_atom": 81, "magnetic_order": "none"}, "notes_on_the_results": {"notes": ["By Löwdin's projections, In's p orbital along the axis of Vzz holds 0.53 electrons, and the two across it 0.53 each on average. These counts move charge from anions to cations, so they compare only between sites with like neighbours, and to about 0.03 electron. In our tests an imbalance of under 0.2 electron followed the gradient poorly.", "At Sr1, Sr2, Te, S1, S2, S3, S4 and S5, a coarser mesh of k-points may change the gradient by up to a quarter, or by 0.04 × 10²¹ V/m² where it is small."]}, "run_times": {"this_property": ["r²SCAN+rVV10 single point with electric field gradients, 2 runs (18 atoms): 26 s (192 k-points) and 34 s (432 k-points) on 16 vCPUs (AMD EPYC).", "r²SCAN+rVV10 single point (18 atoms, 192 k-points): 41 s on 16 vCPUs (AMD EPYC).", "Together these used 27 vCPU-minutes."]}}